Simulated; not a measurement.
{"formula": "Rb2Mg(SeO4)2·6H2O", "space_group": "P2_1/c", "property": "band gap", "method": {"name": "HSE06, without phonons or spin–orbit coupling, but for the values that name the coupling", "program": "dft"}, "notes": ["Coordinates of k are in the reciprocal axes of the conventional cell."], "values": {"band_gap_eV": 6.23, "gap_type": "direct", "valence_top_at": "Γ", "conduction_bottom_at": "Γ", "least_direct_gap_eV": 6.23, "band_gap_with_spin_orbit_eV": 6.23}, "structure": {"cell": {"a": 6.348, "b": 12.575, "c": 9.351, "beta": 104.97}, "sites": [["Rb", "4e", 0.3382, 0.1559, 0.6322], ["Mg", "2a", 0, 0, 0], ["H", "4e", -0.0057, 0.1841, 0.8534], ["H", "4e", 0.0737, 0.5949, 0.7664], ["H", "4e", 0.0927, 0.1255, 0.2401], ["H", "4e", 0.3153, 0.0884, 0.2091], ["H", "4e", 0.3294, 0.6385, 0.5258], ["H", "4e", 0.3374, 0.5575, 0.401], ["Se", "4e", 0.2721, 0.6373, 0.0956], ["O", "4e", 0.0195, 0.109, 0.8336], ["O", "4e", 0.0406, 0.68, 0.1258], ["O", "4e", 0.1632, 0.1078, 0.1616], ["O", "4e", 0.2256, 0.5675, 0.9423], ["O", "4e", 0.2889, 0.5656, 0.4918], ["O", "4e", 0.403, 0.5606, 0.2335], ["O", "4e", 0.431, 0.7395, 0.0867]], "relaxed_in": "r²SCAN", "starting_structure": "a measured one from the Crystallography Open Database"}, "ground_state": {"method": "r²SCAN", "program": "dft", "energy_above_hull_meV_per_atom": 0, "band_gap_eV": 4.94, "magnetic_order": "none"}, "notes_on_the_results": {"notes": ["The valence bands are as high at the zone-boundary point k = (0.5, 0, −0.5), to within 0.01 eV.", "Spin–orbit coupling doesn't change the gap in r²SCAN on this structure, and so is taken not to change HSE06's."], "on_the_method": {"known_error": "In our tests on 19 crystals other than halides to which it gave over 6 eV, HSE06 missed the measured gap, mostly an edge of absorption, by 0.65 eV on average, and was usually too narrow."}}, "run_times": {"this_property": ["HSE06 single point with band energies (62 atoms, 12 k-points, bands at 6 k-points): 38 s on 32 vCPUs (AMD EPYC).", "r²SCAN+SOC single point with band energies (62 atoms, 12 k-points, with a search for the band edges over many further k-points): 33 s on 16 vCPUs (AMD EPYC).", "Together these used 29 vCPU-minutes.", "Of these, the runs added for a study of the band edges with spin–orbit coupling (methods run: r²SCAN+SOC) used 8.8 vCPU-minutes.", "A calculation may also rest on runs that weren't added for it."]}}